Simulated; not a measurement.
{"material": "A free film of tetragonal (P4₂/nmc) ZrO2 with (101) faces, 5 layers of cations thick, at its crystal's own lattice, with 3 × (NH3 taken up) on each face of the cell", "series": ["A free film of tetragonal (P4₂/nmc) ZrO2 with (101) faces, 5 layers of cations thick, at its crystal's own lattice, with both faces ended alike. What changes is the ending.", "A free film of a compound in the phase tetragonal (P4₂/nmc) with (101) faces, 5 layers of cations thick, at its crystal's own lattice, with 3 × (NH3 taken up) on each face of the cell. What changes is the compound.", "A free film of ZrO2 with faces that come from the fluorite cube's {111}, 5 layers of cations thick, at its crystal's own lattice, with 3 × (NH3 taken up) on each face of the cell. What changes is the phase and its face.", "A free film of tetragonal (P4₂/nmc) ZrO2 with (101) faces, 5 layers of cations thick, at its crystal's own lattice, with n × (NH3 taken up) on each face of the cell. What changes is the number n."], "method": "Plane-wave PAW DFT in VASP 6.6.1, with static nuclei and a 600 eV cutoff, on a neutral periodic film of Zr20O40H18N6 with 14 Å of vacuum and a dipole correction. It was cut from the crystal's r²SCAN+rVV10 structure (indexed on a cell of 3.595, 3.595 and 5.204 Å at 90.0°, 90.0° and 90.0°), with a face of 7.189 × 7.275 Å at 60.4°. Energies are on a 1×2 k-mesh that is shifted off Γ. Levels are on a 2×2 one with Γ, which can miss a band's edge, and so are HSE06's energies, as differences from r²SCAN+rVV10's. One-shot HSE06 is HSE06's energy and levels on r²SCAN+rVV10's orbitals, without self-consistency. There is no vibrational energy, substrate or electrode. The learned potential PET-MAD, with an electrostatic term of ours, relaxed 723 arrangements of a face on 1 cut of the crystal, with the inside held, and then 48 whole films. It also relaxed 12 starts made from the forms that like films take at another thickness or strain, in a smaller cell or in a like compound. This film comes from such a start. With steps from PET-MAD, r²SCAN+rVV10 relaxed 7 structures, and this is the lowest that keeps the phase. The others ended -0.01, +0.03, +0.06, +0.19, +0.23 and +0.28 eV from it. No larger cell was searched, and no other phase unless this film or a like one fell into it. Every atom was free, with no symmetry. The other functionals' values are single points on that structure and on its crystal's. By our own marks, a film keeps its phase if at most a twentieth of its middle layers' bonds break, as few are new, and as vectors they lie within 0.3 Å of the crystal's on average, and keep 40% of the differences between their lengths. A bond that moves by over 1.2 Å counts as broken.", "known_errors": ["r²SCAN+rVV10's adsorption energies of water, with no vibrations, against 10 heats measured on oxides' powders: 39% off on average (our mark is 25%), and 10 are too large in size; the changes between them are 59% off (mark 50%), and 26 of 33 go the right way. This missed our marks.", "r²SCAN+rVV10's adsorption energies of water and ammonia, with no vibrations, against 6 from thermal desorption off single faces of TiO2 and MgO: 24% off on average (our mark is 25%), and 5 are too large in size; the changes between them are 40% off (mark 50%), and 6 of 6 go the right way. This met our marks.", "r²SCAN+rVV10's surface energies with water, against 7 measured on powders: 62% off on average (our mark is 25%), and 0 are too large in size; the changes between them are 92% off (mark 50%), and 13 of 17 go the right way. This missed our marks.", "The crystals' ionisation energies in HSE06, one-shot or self-consistent, against 9 from photoemission on oxides and GaN: 7% off on average (our mark is 10%), and 3 are too large in size; the changes between them are 71% off (mark 50%), and 24 of 27 go the right way. This missed our marks.", "A search with twice the effort, from another seed, found a lower form, by over 0.02 J/m², in 3 of 34 films with an ending or moved ions that keep their phase. The largest gain was 0.09 J/m², or 8% of their mean surface energy.", "The records give the forms so found, but a film with no such start may have missed as much.", "With hydrogen on the faces, the levels depend on which of several nearly tied arrangements is lowest. In 33 of our first 94 watered films with several forms, those within 0.1 eV of each other differed by over 0.5 eV in the vacuum's step, and by up to 1.9 eV, or 30% of an ionisation energy.", "In PBEsol, Quantum ESPRESSO's energies for each area differ from VASP's by 1.1% on average, in 82 of our bare films.", "On average over the 319 of our bare ZrO2 films that had both, one-shot HSE06 differs from self-consistent HSE06 by 0.2% in the energy for each area, +0.05 eV (+0.6%) in the ionisation energy and +0.12 eV (+2.4%) in the gap."], "thickness_at_the_crystal's_density_nm": 1.48, "r²SCAN+rVV10_phase": "Of the 64 bonds that its middle has as cut, it has broken 2, and it has made 0 new. As vectors they lie 0.16 Å from the crystal's, and have 99% of the differences between their lengths. The coordination there is 6.5. So it keeps its phase.", "energies": {"about": "The film's energy over that of its crystal and the gases, for the area of its two faces, so it's their mean. The cell takes up 6 NH3, as free molecules at 0 K.", "surface_energy_J_per_m2": {"r²SCAN+rVV10": 0.443, "r²SCAN": 0.381, "PBEsol": 0.27, "LDA": 0.119, "one-shot HSE06": 0.416, "spread_as_percent_of_the_main_value": 73}, "the_compound's_usual_phase": "monoclinic (P2₁/c)", "the_film's_energy_over_that_phase's_crystal_and_the_gases_meV_per_cation": {"r²SCAN+rVV10": 186.6, "r²SCAN": 187.8, "PBEsol": 155.2, "LDA": 88.5, "one-shot HSE06": 214.7}, "its_own_crystal's_part_of_that_meV_per_cation": {"r²SCAN+rVV10": 60.9, "r²SCAN": 79.8, "PBEsol": 78.7, "LDA": 54.7, "one-shot HSE06": 96.6}, "coverage": "6.60 × (NH3 taken up) per nm²", "energy_of_the_change_from_the_bare_film_eV": {"for": "each (NH3 taken up)", "r²SCAN+rVV10": -0.963, "r²SCAN": -0.812, "PBEsol": -0.872, "LDA": -1.222, "one-shot HSE06": -0.704, "methods_agree_on_the_sign": "yes"}}, "r²SCAN+rVV10_stress": {"about": "The film's stress beyond its crystal's, as the mean of its two faces. It's positive where a face would shrink, and x is along the cell's first axis.", "surface_stress_N_per_m": {"xx": 0.13, "yy": -1.36, "xy": 1.25}}, "levels_eV": {"the_top's_vacuum_over_the_bottom's": {"r²SCAN+rVV10": -0.01, "r²SCAN": -0.01, "PBEsol": -0.01, "LDA": -0.01}, "about_the_edges": "Against the vacuum beside each face. The film's own edges are its last filled and first empty levels, wherever in the film they lie. The crystal's edges are those of the bulk, placed by the mean potential at the middle layers' cations, so they leave out surface states and confinement.", "the_film's_own_edges": {"r²SCAN+rVV10": {"top": {"ionisation_energy": 4.45, "electron_affinity": 0.61}, "bottom": {"ionisation_energy": 4.46, "electron_affinity": 0.63}, "gap": 3.83}, "one-shot HSE06": {"top": {"ionisation_energy": 5.19, "electron_affinity": 0.69}, "bottom": {"ionisation_energy": 5.2, "electron_affinity": 0.71}, "gap": 4.49}}, "the_crystal's_edges": {"r²SCAN+rVV10": {"top": {"ionisation_energy": 5.14, "electron_affinity": 0.55}, "bottom": {"ionisation_energy": 5.15, "electron_affinity": 0.57}, "gap": 4.59}, "one-shot HSE06": {"top": {"ionisation_energy": 5.86, "electron_affinity": 0.07}, "bottom": {"ionisation_energy": 5.87, "electron_affinity": 0.08}, "gap": 5.79}}, "change_in_the_crystal's_ionisation_energy_from_the_bare_film_as_the_faces'_mean": {"r²SCAN+rVV10": -2.43, "one-shot HSE06": -2.44, "methods_agree_on_the_sign": "yes"}}, "r²SCAN+rVV10_structure": {"about": "Coordinations are Hoppe's effective ones, with their weighted bond lengths. An anion's charge is Bader's, with its hydrogens'. A face's anions are those down to 1.2 Å under its outer layer of cations.", "space_group_within_0.05_A": "P-1", "its_cut_leaves_two_like_faces": true, "the_crystal": {"coordination": 6.7, "bond_A": 2.156, "bader_charge_e": 2.69, "anions": ["8 O on 4 cations at 2.23 Å, -1.34 e"]}, "layers_of_cations_from_the_top": {"coordination": [6.4, 6.5, 6.5, 6.5, 6.4], "bond_A": [2.146, 2.137, 2.15, 2.137, 2.146], "bader_charge_e": [2.66, 2.68, 2.68, 2.68, 2.66]}, "spacings_between_them_A": [2.972, 2.967, 2.968, 2.973], "their_changes_from_the_crystal's_percent": [0.5, 0.3, 0.3, 0.5], "each_face's_anions_and_any_foreign_ones_inside": {"top": ["3 NH3 on 1 cation at 2.43 Å, +0.02 e", "2 O on 2 cations at 2.06 Å, -1.31 e", "4 O on 3 cations at 2.13 Å, -1.33 e", "2 O on 4 cations at 2.20 Å, -1.35 e"], "bottom": ["3 NH3 on 1 cation at 2.43 Å, +0.02 e", "2 O on 2 cations at 2.06 Å, -1.31 e", "4 O on 3 cations at 2.13 Å, -1.33 e", "2 O on 4 cations at 2.20 Å, -1.35 e"]}, "cell_A": [[7.189, 0.0, 0.0], [3.595, 6.325, 0.0], [0.0, 0.0, 32.3]], "fractional_positions": {"H": "0.3605 0.8157 0.7835; 0.3760 0.0329 0.7794; 0.2283 0.3927 0.7722; 0.8351 0.4079 0.7720; 0.6298 0.3735 0.7614; 0.2235 0.6178 0.7606; 0.5549 0.8192 0.7554; 0.8753 0.1866 0.7462; 0.0239 0.5832 0.7436; 0.3990 0.0713 0.2563; 0.5474 0.4683 0.2536; 0.8682 0.8352 0.2445; 0.1990 0.0376 0.2391; 0.7930 0.2814 0.2385; 0.5877 0.2469 0.2278; 0.1950 0.2625 0.2277; 0.0473 0.6215 0.2205; 0.0630 0.8387 0.2165", "N": "0.3954 0.9035 0.7639; 0.7744 0.3472 0.7513; 0.1909 0.5051 0.7503; 0.2320 0.1498 0.2495; 0.6484 0.3077 0.2485; 0.0278 0.7509 0.2360", "O": "0.7997 0.6989 0.7205; 0.0040 0.9791 0.7122; 0.4693 0.0977 0.7030; 0.4207 0.6276 0.6999; 0.0843 0.3059 0.6815; 0.6511 0.2700 0.6646; 0.0764 0.6837 0.6528; 0.6061 0.7718 0.6516; 0.1958 0.9838 0.6274; 0.3357 0.3434 0.6149; 0.8146 0.4102 0.6124; 0.7680 0.9593 0.6122; 0.4389 0.6231 0.5784; 0.9668 0.6007 0.5713; 0.9739 0.0668 0.5635; 0.4397 0.0306 0.5632; 0.6021 0.2845 0.5300; 0.1078 0.2781 0.5252; 0.1421 0.7231 0.5193; 0.6538 0.7006 0.5181; 0.7685 0.9544 0.4817; 0.2802 0.9317 0.4806; 0.3148 0.3767 0.4748; 0.8212 0.3704 0.4698; 0.9831 0.6246 0.4367; 0.4488 0.5879 0.4364; 0.4555 0.0542 0.4286; 0.9836 0.0318 0.4213; 0.6547 0.6954 0.3876; 0.6077 0.2446 0.3875; 0.0869 0.3117 0.3849; 0.2272 0.6706 0.3725; 0.8166 0.8830 0.3482; 0.3463 0.9712 0.3471; 0.7716 0.3846 0.3352; 0.3386 0.3488 0.3181; 0.0022 0.0271 0.2999; 0.9534 0.5570 0.2969; 0.4189 0.6756 0.2877; 0.6231 0.9556 0.2793", "Zr": "0.2793 0.9563 0.6895; 0.7577 0.4878 0.6834; 0.3219 0.4109 0.6815; 0.7891 0.9287 0.6808; 0.6405 0.2677 0.5941; 0.1165 0.7697 0.5938; 0.1324 0.2465 0.5900; 0.6504 0.7451 0.5893; 0.4587 0.5760 0.5004; 0.4512 0.0772 0.5003; 0.9712 0.5773 0.4996; 0.9633 0.0791 0.4994; 0.7720 0.9098 0.4106; 0.2901 0.4082 0.4099; 0.3060 0.8849 0.4060; 0.7820 0.3869 0.4057; 0.6338 0.7261 0.3190; 0.1009 0.2438 0.3183; 0.6650 0.1669 0.3164; 0.1436 0.6983 0.3103"}}, "run_times": ["a crystal's r²SCAN+rVV10 relaxation in VASP, with steps from PET-MAD, 10 runs (12 to 24 atoms): 274 to 1,537 s each on 16 vCPUs (AMD EPYC, Intel Xeon).", "a search of the faces with the learned potential PET-MAD, 5 runs (60 to 84 atoms): 182 to 1,497 s each on 16 vCPUs (AMD EPYC, Intel Xeon).", "a film's r²SCAN+rVV10 relaxation in VASP, with steps from PET-MAD, 11 runs (60 to 84 atoms): 611 to 2,293 s each on 16 vCPUs (AMD EPYC, Intel Xeon).", "relaxations with the learned potential PET-MAD, 5 runs (60 to 84 atoms): 54 to 124 s each on 8 vCPUs (AMD EPYC, Intel Xeon).", "a film's single points in VASP, in r²SCAN+rVV10, r²SCAN, PBEsol and the LDA, with Bader's charges by critic2, 2 runs (60 to 84 atoms): 1,471 to 1,473 s each on 16 vCPUs (AMD EPYC).", "a film's one-shot HSE06 single point in VASP, after one in r²SCAN+rVV10 (84 atoms): 2,838 s on 32 vCPUs (Intel Xeon).", "a crystal's single points in VASP, in r²SCAN+rVV10, r²SCAN, PBEsol and the LDA, with Bader's charges by critic2 (12 atoms): 263 s on 8 vCPUs (AMD EPYC).", "a crystal's one-shot HSE06 single point in VASP, after one in r²SCAN+rVV10, 3 runs (12 atoms): 183 to 312 s each on 8 vCPUs (AMD EPYC).", "a crystal's single points in VASP, in r²SCAN+rVV10, r²SCAN, PBEsol and the LDA, with Bader's charges by critic2, 2 runs (12 atoms): 155 to 179 s each on 16 vCPUs (AMD EPYC).", "a film's one-shot HSE06 single point in VASP, after one in r²SCAN+rVV10 (60 atoms): 1,284 s on 16 vCPUs (AMD EPYC).", "a crystal's r²SCAN+rVV10 relaxation in VASP, with steps from PET-MAD, 2 runs (12 atoms): 330 to 446 s each on 8 vCPUs (Intel Xeon).", "a molecule's r²SCAN+rVV10 relaxation in VASP, and its single points in the other functionals (4 atoms): 344 s on 16 vCPUs (Intel Xeon)."]}